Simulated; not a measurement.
{"formula": "SrAu4Ga2Al", "space_group": "R-3m", "property": "optical response and colour of a metal", "method": {"name": "r²SCAN", "program": "dft", "known_error": "In our tests on 21 metals, its reflectance near 633 nm missed the measured one by 4 percentage points in the median, but by 19 to 28 in copper, TiN and AuAl₂, and in an earlier test by 38 in VN."}, "notes": ["The spectrum is that of independent particles, without local fields or spin–orbit coupling. The free electrons' damping isn't calculated, but taken as 0.1 eV. The transitions between bands are smeared by 0.1 eV, and their lifetimes, which would smooth peaks and dips, are left out.", "A reflectance is a flat surface's at normal incidence, and the colour is that of its mirror reflection in daylight. They and ε are means over polarisations. The film is free-standing and has that mean ε, and the sunlight is AM1.5G. The sphere is far smaller than the wavelength, and a value for a range is a mean over photon energy.", "r²SCAN puts the filled d bands of Au too high, so any transitions from them begin too low, in a true metal by some tenths of an eV.", "The lowest plasmon is taken as the first energy at which ε₁ rises through zero with an ε₂ under 2, or under 5 if that zero is sharp. The strongest peak of energy loss can lie far higher. Over 8 eV ε₁ often grazes zero, so the plasmon can be many eV wide, and another zero could have counted. Its energy hasn't been tested against measurement."], "structure": {"cell": {"a": 4.442, "c": 28.32}, "sites": [["Sr", "3a", 0, 0, 0], ["Au", "6c", 0, 0, 0.141], ["Au", "6c", 0, 0, 0.4075], ["Ga", "6c", 0, 0, 0.2512], ["Al", "3b", 0, 0, 0.5]], "relaxed_in": "r²SCAN", "starting_structure": "a calculated one from the Alexandria database"}, "values": {"unscreened_plasma_energy_of_free_electrons_eV": 5.69, "least_unscreened_plasma_energy_over_polarisations_eV": 2.56, "polarisation_of_plasmon_and_onset": "across c", "lowest_plasmon_eV": 11.61, "interband_onset_eV": null, "reflectance_percent": {"450 nm": 66, "550 nm": 67, "633 nm": 65, "650 nm": 66}, "permittivity_at_633_nm": {"ε1": -6.9, "ε2": 22}, "interband_ε2": {"0.5 eV": 50, "0.75 eV": 66, "1 eV": 55, "1.25 eV": 30, "1.5 eV": 23, "2 eV": 22, "3 eV": 11, "5 eV": 3.5}, "plasmonic_quality_−ε1/ε2_at_633_nm": 0.31, "colour_CIELAB": {"L*": 85, "a*": -1, "b*": 1, "C*": 1}, "sunlight_absorbed_by_an_opaque_piece_percent": 29, "daylight_through_a_10_nm_film_percent": 19, "width_of_hyperbolic_range_eV": 0.0, "absorption_of_a_small_sphere_in_water_um2_per_um3": {"400 to 700 nm": 14, "700 to 1350 nm": 2.9}, "mean_interband_ε2_from_800_to_2500_nm": 46}, "ground_state": {"method": "r²SCAN", "program": "dft", "energy_above_hull_meV_per_atom": 86, "magnetic_order": "none"}, "notes_on_the_results": {"notes": ["The free electrons' plasma energy is 5.69 eV (6.7 across c and 2.6 along c). The plasmon is given for light polarised across c, where the crystal conducts best. With the transitions between bands, the lowest plasmon lies at 11.61 eV, where that polarisation's ε₁ rises through zero and ε₂, with the free electrons' part, is 1.4.", "Up to 8 eV, the mean ε₂ of the transitions between bands has a local peak of 66 at 0.8 eV. For light polarised across c, the ε₂ of the transitions between bands is already over 1 at 0.3 eV, the lowest energy that is looked at, so no onset is given. A clear window, in which it stays under 1 just above the plasmon, is looked for only where the plasmon lies under 5 eV.", "At 633 nm, by axis, ε is −13 + 17i across c and 4.6 + 32i along c. Depending on the polarisation, it reflects 69% across c and 59% along c, a contrast of 9 points by the unrounded values.", "Between 0.5 and 5 eV, a small sphere of it in water absorbs with its most prominent peak at 4.40 eV, where its cross-section for each volume is 134 μm² per μm³ and ε is −3.0 + 3.2i. The sphere's plasmon needs ε₁ near −3.5 and a small ε₂.", "From 0.35 eV to 2.11 eV, ε₁ is negative for one polarisation and positive for another, and that is the widest of several such stretches. But to count as hyperbolic it has to be larger in size than ε₂ in both, and no such range is 0.05 eV wide. Within that stretch it comes nearest at 0.52 eV, where ε is −100 + 96i across c and 28 + 29i along c."]}, "run_times": {"this_property": ["r²SCAN single point with independent-particle optics (8 atoms, 400 k-points, 111 bands, k·p interpolation between the k-points): 67 s on 4 vCPUs (AMD EPYC)."]}}